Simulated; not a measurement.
{"formula": "Cs2CeInCl6", "space_group": "Pmmn", "property": "magnetic ground state among collinear orders", "method": {"name": "r²SCAN+U (U = 1 eV on Ce)", "program": "dft", "known_error": "On oxides and halides of Ce and uranium we have tested it on only two measured magnets, which are too few to give its error."}, "notes": ["The moments are spins alone, and a site's is that within a sphere whose radius is about 0.4 of its atom's shortest bond.", "The electrons with a U may settle in several states, and this is the lowest that a search found in this cell. The moment on Ce is the spin alone, without the orbital moment, which opposes the spin and is usually larger.", "In our tests on UO₂, CeO₂ and CeF₃, the gap in r²SCAN+U was about 1 to 3 eV too narrow (against the measured gaps in Chen and Kaltsoyannis, J. Phys. Chem. C 126, 11426, 2022; Lukens et al., Chemical Science, 2023; and Itoh et al., Journal of Luminescence, 2009)."], "caution": "Some of these results are doubtful; see the notes after them.", "values": {"magnetic_order": "ferromagnetic", "kind_of_order_is_decided_in_this_method": false, "net_moment_μB_per_formula_unit": 1.0, "magnetisation_T": 0.03, "site_moments_μB": {"Ce": 0.99}, "list_of_orders": [{"order": "spins opposed in none of the Ce–Ce pairs at 7.85 Å, none at 7.89 Å and all at 8.54 Å", "energy_meV_per_magnetic_atom": -0.1}, {"order": "spins opposed in none of the Ce–Ce pairs at 7.85 Å, half at 7.89 Å and half at 8.54 Å", "energy_meV_per_magnetic_atom": -0.1}, {"order": "spins opposed in none of the Ce–Ce pairs at 7.85 Å, all at 7.89 Å and none at 8.54 Å", "energy_meV_per_magnetic_atom": -0.1}, {"order": "spins opposed in none of the Ce–Ce pairs at 7.85 Å, all at 7.89 Å and all at 8.54 Å", "energy_meV_per_magnetic_atom": 0.0}, {"order": "parallel spins", "energy_meV_per_magnetic_atom": 0}, {"order": "spins opposed in all of the Ce–Ce pairs at 7.85 Å, half at 7.89 Å and half at 8.54 Å", "energy_meV_per_magnetic_atom": 0.1}]}, "structure": {"origin_choice": 2, "cell": {"a": 7.849, "b": 11.473, "c": 8.686}, "sites": [["Cs", "4e", 0.25, 0.5259, 0.2032], ["Ce", "2a", 0.25, 0.25, 0.7854], ["In", "2b", 0.25, 0.75, 0.7178], ["Cl", "4e", 0.25, 0.0101, 0.7998], ["Cl", "4f", 0.0066, 0.25, 0.0181], ["Cl", "4f", 0.5109, 0.25, 0.5778]], "relaxed_in": "r²SCAN+U (U = 1 eV on Ce)", "starting_structure": "a calculated one from the Alexandria database"}, "ground_state": {"method": "r²SCAN+U", "program": "dft", "energy_above_hull_meV_per_atom": 48}, "notes_on_the_results": {"notes": ["By their coarse meshes of k-points, the list's energies can be several meV off.", "The magnetic order is undecided, since the lowest states are too close to rank with confidence. One of them has opposed spins and no net moment, and the values are for another. The spins lie 7.8 Å or more apart and hardly couple, so they would be paramagnetic at all but the lowest temperatures.", "This is the lowest state found from seven collinear starts. The list's distances and energies, per Ce, are from rougher runs with fewer k-points, on the structure relaxed from parallel spins. The differences below zero are too small for those runs to tell, and the lowest had no final run. The list leaves out the state without moments, which lies at +979."]}}